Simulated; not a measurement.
{"formula": "ScMgAu2Zn2", "space_group": "P-3m1", "property": "surface energy and work function", "of": {"face": "(1 0 -1 0)", "terminations": ["half a plane of AuZn, with AuZn at 1.28 Å beneath it as cut", "half a plane of AuZn, with ScMg at 1.28 Å beneath it as cut"]}, "method": {"name": "r²SCAN on a slab", "program": "dft", "known_error": "In our r²SCAN tests, work functions were 0.2 eV too low on average and up to 0.7 (37 faces of 16 crystals), and five elements' mean surface energies within 21% of measurement; compounds' are untested."}, "notes": ["The surface stress is rough: in our test on one face of a metal, it went from 0.8 to 1.9 N/m with the mesh and the thickness.", "The cut leaves half of one plane on each side, and a face that ends in a whole plane can have very different values.", "The slab's two sides differ, so its energy and stress are their means, and any pair of numbers is in the order of the terminations.", "The slab is bare and stoichiometric. A learned potential (PET-OMat) chose its cut and starting positions, from which r²SCAN relaxed it, with its middle held. A reconstruction may have been missed, and no other thickness was tried.", "The values leave out spin–orbit coupling."], "structure": {"cell": {"a": 4.439, "c": 6.154}, "sites": [["Sc", "1a", 0, 0, 0], ["Mg", "1b", 0, 0, 0.5], ["Au", "2d", "1/3", "2/3", 0.2509], ["Zn", "2d", "1/3", "2/3", 0.7387]], "relaxed_in": "r²SCAN", "starting_structure": "a calculated one from the Alexandria database", "slab": {"atoms": 48, "thickness_A": 15.4, "surface_cell": {"a": 6.15, "b": 8.88, "gamma": 90.0}}}, "values": {"mean_surface_energy_J_per_m2": 1.42, "work_function_eV": [4.32, 4.3], "mean_tensile_surface_stress_averaged_over_directions_N_per_m": 0.7, "outer_atoms_move_out_from_slab_middle_A": [{"Zn": -0.18, "Au": -0.34}, {"Zn": -0.12, "Au": -0.2}]}, "ground_state": {"method": "r²SCAN", "program": "dft", "energy_above_hull_meV_per_atom": 5, "magnetic_order": "none"}, "notes_on_the_results": {"notes": ["The cut breaks 11.0 Au–Zn (2.56 Å), 9.2 Mg–Au (2.99 Å), 9.2 Mg–Zn (2.95 Å), 9.2 Sc–Au (2.99 Å) and 9.2 Sc–Zn (3.03 Å) bonds per nm², for the two new faces together.", "Another cut of this face gives 1.42 J/m², as the mean of its two sides.", "Another cut of this face gives 1.5 J/m²."]}, "run_times": {"this_property": ["The learned potential PET-OMat, first guess at the structure, which DFT may not use (6 atoms): 9 s on 4 vCPUs (AMD EPYC).", "The learned potential PET-OMat, screening and relaxations of candidate slabs, 3 runs (at most 112 atoms): from 50 s (1 face) to 4.3 min (13 faces) on 16 vCPUs, summing to 5.9 min.", "r²SCAN relaxation in a fixed cell, 7 runs (cell with vacuum): from 20 s (18 atoms, 81 k-points, 4 steps) to 99 s (60 atoms, 27 k-points, 5 steps) on 16 vCPUs (AMD EPYC), summing to 7.0 min.", "r²SCAN single point, 10 runs: from 15 s (18 atoms, 169 k-points, cell with vacuum) to 90 s (60 atoms, 52 k-points, cell with vacuum) on 16 vCPUs (AMD EPYC), summing to 8.2 min.", "r²SCAN single point, 3 runs (6 atoms): from 32 s (1,859 k-points) to 2.2 min (2,080 k-points) on 4 vCPUs (Intel Xeon), summing to 4.9 min.", "Together these used 6.0 vCPU-hours.", "These runs were for 7 cuts of its faces together."]}}